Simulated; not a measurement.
{"series": "Defects on N's site in InN, at a charge of 0, as scatterers of heat", "what_changes": "the guest", "about": "These values are gathered from the members' own records, and the series may have further members that aren't given here. A pair of members is compared in the methods that have both. The methods disagree on it if two put it in opposite orders, each by more than any stated margin, and it's otherwise too close to tell if one is within that margin. Signs are counted likewise. A percentage is null where the mean size is within the margin. Agreement between methods doesn't show that they're right.", "quantities": [{"quantity": "the thermal resistivity that 1e20 defects per cm³ add at 300 K, in m K/kW", "methods_and_checks": ["Each value is from VASP's force constants in that method, our T-matrix for one defect, and phono3py's Boltzmann equation, with our own sum over the three lowest branches. HSE06 and PBEsol take part of their force constants from r²SCAN, so the three aren't independent. Scattering by free carriers is left out, and for dopants that give them the measured added resistivity is typically four times r²SCAN's. For other impurities r²SCAN's is typically off by a factor of 1.6, either way. Both missed our pass mark of 1.5. Defects nearly always lower the conductivity, so the tally of signs says little here."], "members": [{"member": "C", "note": "It's rough in r²SCAN, for a reason that its own record gives.", "r²SCAN": 9.97}, {"member": "P", "r²SCAN": 6.34, "HSE06": 5.82, "PBEsol": 6.97}, {"member": "As", "r²SCAN": 9.82, "HSE06": 8.95, "PBEsol": 10.7}], "agreement": {"all methods": {"on_each_member's_sign": {"agree": 2, "disagree": 0}, "on_each_pair's_order": {"agree": 1, "disagree": 0}}, "HSE06 against r²SCAN": {"on_each_member's_sign": {"agree": 2, "disagree": 0}, "on_each_pair's_order": {"agree": 1, "disagree": 0}, "mean_difference": -0.695, "mean_absolute_difference_as_percent_of_the_mean_size": 8.6, "mean_absolute_difference_in_changes_between_members_as_percent_of_their_mean_size": 10.1}, "PBEsol against r²SCAN": {"on_each_member's_sign": {"agree": 2, "disagree": 0}, "on_each_pair's_order": {"agree": 1, "disagree": 0}, "mean_difference": 0.755, "mean_absolute_difference_as_percent_of_the_mean_size": 9.3, "mean_absolute_difference_in_changes_between_members_as_percent_of_their_mean_size": 7.2}}}, {"quantity": "the fall in the conductivity, as a mean over directions, at 300 K with 1e20 defects per cm³, in per cent", "methods_and_checks": ["Each value is from VASP's force constants in that method, our T-matrix for one defect, and phono3py's Boltzmann equation, with our own sum over the three lowest branches. HSE06 and PBEsol take part of their force constants from r²SCAN, so the three aren't independent. Scattering by free carriers is left out, and for dopants that give them the measured added resistivity is typically four times r²SCAN's. For other impurities r²SCAN's is typically off by a factor of 1.6, either way. Both missed our pass mark of 1.5. Defects nearly always lower the conductivity, so the tally of signs says little here."], "members": [{"member": "C", "note": "It's rough in r²SCAN, for a reason that its own record gives.", "r²SCAN": 53.2}, {"member": "P", "r²SCAN": 41.9, "HSE06": 42.6, "PBEsol": 43.1}, {"member": "As", "r²SCAN": 52.8, "HSE06": 53.4, "PBEsol": 53.7}], "agreement": {"margin": 1.0, "all methods": {"on_each_member's_sign": {"agree": 2, "disagree": 0}, "on_each_pair's_order": {"agree": 1, "disagree": 0}}, "HSE06 against r²SCAN": {"on_each_member's_sign": {"agree": 2, "disagree": 0}, "on_each_pair's_order": {"agree": 1, "disagree": 0}, "mean_difference": 0.65, "mean_absolute_difference_as_percent_of_the_mean_size": 1.4, "mean_absolute_difference_in_changes_between_members_as_percent_of_their_mean_size": 0.9}, "PBEsol against r²SCAN": {"on_each_member's_sign": {"agree": 2, "disagree": 0}, "on_each_pair's_order": {"agree": 1, "disagree": 0}, "mean_difference": 1.05, "mean_absolute_difference_as_percent_of_the_mean_size": 2.2, "mean_absolute_difference_in_changes_between_members_as_percent_of_their_mean_size": 2.8}}}, {"quantity": "the guest's mean stiffness against being moved alone, as a change in per cent from that of the atom that it replaces", "methods_and_checks": ["Each value is from VASP's force constants in that method, our T-matrix for one defect, and phono3py's Boltzmann equation, with our own sum over the three lowest branches. HSE06 and PBEsol take part of their force constants from r²SCAN, so the three aren't independent. Scattering by free carriers is left out, and for dopants that give them the measured added resistivity is typically four times r²SCAN's. For other impurities r²SCAN's is typically off by a factor of 1.6, either way. Both missed our pass mark of 1.5."], "members": [{"member": "C", "note": "It's rough in r²SCAN, for a reason that its own record gives.", "r²SCAN": -12.0}, {"member": "P", "r²SCAN": 6.0, "HSE06": 5.0, "PBEsol": 5.0}, {"member": "As", "r²SCAN": 5.0, "HSE06": 4.0, "PBEsol": 4.0}], "agreement": {"margin": 2.0, "all methods": {"on_each_member's_sign": {"agree": 2, "disagree": 0}, "on_each_pair's_order": {"agree": 0, "disagree": 0, "too_close_to_tell": 1}}, "HSE06 against r²SCAN": {"on_each_member's_sign": {"agree": 2, "disagree": 0}, "on_each_pair's_order": {"agree": 0, "disagree": 0, "too_close_to_tell": 1}, "mean_difference": -1.0, "mean_absolute_difference_as_percent_of_the_mean_size": 18.2, "mean_absolute_difference_in_changes_between_members_as_percent_of_their_mean_size": null}, "PBEsol against r²SCAN": {"on_each_member's_sign": {"agree": 2, "disagree": 0}, "on_each_pair's_order": {"agree": 0, "disagree": 0, "too_close_to_tell": 1}, "mean_difference": -1.0, "mean_absolute_difference_as_percent_of_the_mean_size": 18.2, "mean_absolute_difference_in_changes_between_members_as_percent_of_their_mean_size": null}}}]}